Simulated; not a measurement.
{"formula": "La6As5", "space_group": "C2/m", "property": "magnetic ground state among collinear orders", "method": {"name": "r²SCAN+rVV10", "program": "dft", "known_error": "On metals with no moment on V to Ni or in an f shell in our tests, it told rightly whether a magnet has a net moment or is an antiferromagnet in 4 of 7, gave moments to 7 of 18 that have no magnetic order, and made weak magnets' moments several times too large. Its competing phases and elements may have used any of our builds. Put on one zero, their energies agreed within 0.13 meV per atom in nine of ten, but about one magnetic run in fifty ended in another state."}, "notes": ["The moments are spins alone, and a site's is that within a sphere whose radius is about 0.4 of its atom's shortest bond.", "A label such as La1 counts that element's sites, in the structure's order."], "caution": "Some of these results are doubtful; see the notes after them.", "values": {"magnetic_order": "ferromagnetic", "kind_of_order_is_decided_in_this_method": true, "net_moment_μB_per_formula_unit": 1.03, "magnetisation_T": 0.035, "site_moments_μB": {"La1": 0.03, "La2": 0.03}, "spin_polarisation_at_fermi_level_percent": -15, "list_of_orders": [{"order": "parallel spins", "energy_meV_per_magnetic_atom": 0}, {"order": "no moments", "energy_meV_per_magnetic_atom": 18.1}]}, "structure": {"cell": {"a": 7.516, "b": 13.006, "c": 7.519, "beta": 109.48}, "sites": [["La", "4i", 0.2411, 0, 0.7577], ["La", "8j", 0.2427, 0.1722, 0.2452], ["As", "2a", 0, 0, 0], ["As", "4g", 0, 0.3343, 0], ["As", "4h", 0, 0.1666, 0.5]], "relaxed_in": "r²SCAN+rVV10", "starting_structure": "a calculated one from the Alexandria database"}, "ground_state": {"method": "r²SCAN+rVV10", "program": "dft", "energy_above_hull_meV_per_atom": 19}, "notes_on_the_results": {"notes": ["By their coarse meshes of k-points, the list's energies can be several meV off.", "The polarisation is averaged over about 0.1 eV, and is negative since it favours the minority spin.", "DFT often gives a metal weak moments that the real one lacks, so this one's may not be real.", "This is the lowest state found from seven collinear starts. The list's distances and energies, per La, are from rougher runs with fewer k-points, on the structure relaxed from parallel spins. With the two compared states relaxed and with the full k-points, the best other state lies 13.5 meV per La higher. Most of the moment lies outside the spheres of the atoms that count as magnetic, so these energies aren't couplings between those atoms' spins."]}}